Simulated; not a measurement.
{"formula": "RhIr4", "space_group": "I4/m", "property": "orbital make-up of the electronic states", "method": {"name": "r²SCAN, with Löwdin's projections of the states", "program": "our DFT code", "known_error": "In our tests on 61 crystals, our DFT code and VASP agreed within 0.05 eV on a centre and 1 point on a share nine times in ten, but another choice of orbitals often changes a share by 10 to 60% of itself, and typically moves a centre by 0.1 eV, or by 0.3 for an early metal's d and 0.7 for a metal's p."}, "notes": ["Our DFT code projects the states on free atoms' orbitals, made orthogonal by Löwdin's method, and our own script averages over energy, so counts and shares are approximate.", "A shell's centre is the mean energy of the middle 80% of its filled states, over all its element's atoms, and its marks are the means around their 10% and 90% points. Its count includes its share of the bonds, so a formally empty shell has one too.", "Energies are from the Fermi level, and states are counted down to −12 eV. A shell may have gaps between its marks, so its centre is a mean and needn't be a level. Weight in a distant band can pull a mark far out, and the centre too.", "Densities of states are of both spins, and are converged to about 5%, except beside narrow peaks and in dips. Those at the Fermi level are averaged over about 0.1 eV, so beside a steep edge they take in its tail.", "The rest of the states lies in shells that aren't named, such as most elements' outer s, or in no orbital, as between the atoms. Most metals' empty p shells aren't projected on, so their neighbours' counts and shares take in part of that weight.", "These states are calculated without spin–orbit coupling, which would split Ir 5d."], "values": {"filled_shells": {"Rh 4d": {"electrons_per_atom": 8.2, "centre_eV": -3.46, "lower_mark_eV": -6.5, "upper_mark_eV": -0.9}, "Ir 5d": {"electrons_per_atom": 7.8, "centre_eV": -3.92, "lower_mark_eV": -6.8, "upper_mark_eV": -0.9}}, "states_at_the_fermi_level_per_eV_per_atom": 0.99, "mean_states_per_eV_per_atom_in_ranges_from_the_fermi_level": {"−1.5 to 0 eV": 0.93, "−0.3 to 0 eV": 0.91, "0 to 0.3 eV": 1.01, "0 to 1.5 eV": 1.08}, "shares_at_the_fermi_level_percent": {"Ir 5d": 73, "Rh 4d": 22, "the rest": 5}, "states_at_the_fermi_level_per_eV_per_atom_of_its_element": {"Rh 4d": 1.08, "Ir 5d": 0.91}}, "structure": {"cell": {"a": 6.065, "c": 3.832}, "sites": [["Rh", "2a", 0, 0, 0], ["Ir", "8h", 0.1997, 0.4009, 0]], "relaxed_in": "r²SCAN", "starting_structure": "a calculated one from the Alexandria database"}, "ground_state": {"method": "r²SCAN", "program": "our DFT code", "energy_above_hull_meV_per_atom": 2, "magnetic_order": "none"}, "notes_on_the_results": {"notes": ["Within 1.5 eV of the Fermi level the density of states, per eV and atom and averaged over about 0.1 eV, is highest (1.43) at +0.65 eV. Within 1.5 eV of the Fermi level it is lowest (0.46) at the upper end of that range."]}, "run_times": {"this_property": ["Our DFT code, r²SCAN single point with density of states (5 atoms, 11×11×11 k-mesh, 20×20×20 k-mesh for the density of states): 20 s on 16 vCPUs (AMD EPYC)."]}}